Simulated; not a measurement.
{"series": "Guests making the same hops into vacancies of amorphous W₆₄B₂₀N₁₆: hop 3, between sites of W", "what_changes": "the guest", "about": "These values are gathered from the members' own records, and the series may have further members that aren't given here. A pair of members is compared in the methods that have both. The methods disagree on it if two put it in opposite orders, each by more than any stated margin, and it's otherwise too close to tell if one is within that margin. Signs are counted likewise. A percentage is null where the mean size is within the margin. Agreement between methods doesn't show that they're right.", "quantities": [{"quantity": "the energy of putting the guest on that site, against both elements, in eV", "methods_and_checks": ["Plane-wave PAW DFT, on paths that a learned potential proposed, in cells of 100 to 120 atoms that learned potentials quenched. The other methods are single points on them, and PBEsol's and RPBE's are scaled to their own volumes. This sort of host hasn't been checked. In metallic glasses, changes between guests in the main method's mean activation over the host's own atom missed those in measured activation energies of diffusion by 105% of their size. Sites differ, and one guest's barriers in one host scatter by a median 60% of their mean."], "members": [{"member": "Li", "r²SCAN": 0.16, "PBEsol": 0.41, "RPBE": 0.19}, {"member": "Be", "PBEsol": 0.66, "RPBE": 0.58}, {"member": "B", "note": "With no vacancy beside it, the guest slid 1.2 Å off the site.", "r²SCAN": 0.3, "PBEsol": 0.43, "RPBE": 0.25}, {"member": "Na", "r²SCAN": 1.76, "PBEsol": 2.15, "RPBE": 1.96}, {"member": "Mg", "r²SCAN": 0.23, "PBEsol": 0.48, "RPBE": 0.33}, {"member": "Al", "r²SCAN": -0.18, "PBEsol": -0.1, "RPBE": -0.13}, {"member": "Si", "r²SCAN": -0.47, "PBEsol": -0.45, "RPBE": -0.51}, {"member": "P", "note": "With no vacancy beside it, the guest slid 1.1 Å off the site.", "r²SCAN": -1.05, "PBEsol": -1.04, "RPBE": -0.97}, {"member": "K", "r²SCAN": 4.65, "PBEsol": 4.73, "RPBE": 4.85}, {"member": "Ti", "r²SCAN": -1.63, "PBEsol": -1.44, "RPBE": -1.44}, {"member": "V", "r²SCAN": -0.86, "PBEsol": -0.76, "RPBE": -0.78}, {"member": "Cr"}, {"member": "Mn"}, {"member": "Fe"}, {"member": "Co"}, {"member": "Ni"}, {"member": "Cu", "r²SCAN": 0.73, "PBEsol": 0.89, "RPBE": 0.69}, {"member": "Zn", "r²SCAN": 0.51, "PBEsol": 0.68, "RPBE": 0.56}, {"member": "Ga", "r²SCAN": 0.12, "PBEsol": 0.22, "RPBE": 0.17}, {"member": "Ge", "r²SCAN": 0.11, "PBEsol": 0.09, "RPBE": 0.09}, {"member": "Y", "r²SCAN": 0.01, "PBEsol": 0.1, "RPBE": 0.05}, {"member": "Zr", "r²SCAN": -1.23, "PBEsol": -1.07, "RPBE": -1.11}, {"member": "Nb", "r²SCAN": -0.99, "PBEsol": -0.84, "RPBE": -0.88}, {"member": "Mo", "r²SCAN": -0.25, "PBEsol": -0.21, "RPBE": -0.23}, {"member": "Ru", "r²SCAN": 0.09, "PBEsol": 0.19, "RPBE": 0.1}, {"member": "Rh", "r²SCAN": 0.08, "PBEsol": 0.17, "RPBE": 0.07}, {"member": "Pd", "r²SCAN": 0.62, "PBEsol": 0.63, "RPBE": 0.53}, {"member": "Ag", "r²SCAN": 1.84, "PBEsol": 1.86, "RPBE": 1.79}, {"member": "In", "r²SCAN": 1.55, "PBEsol": 1.7, "RPBE": 1.73}, {"member": "Sn", "r²SCAN": 1.45, "PBEsol": 1.51, "RPBE": 1.47}, {"member": "Sb", "r²SCAN": 1.52, "PBEsol": 1.48, "RPBE": 1.47}, {"member": "La", "r²SCAN": 1.68, "PBEsol": 1.88, "RPBE": 1.57}, {"member": "Hf", "r²SCAN": -1.32, "PBEsol": -1.11, "RPBE": -1.12}, {"member": "Ta", "r²SCAN": -0.98, "PBEsol": -0.82, "RPBE": -0.86}, {"member": "Re", "r²SCAN": 0.16, "PBEsol": 0.22, "RPBE": 0.18}, {"member": "Ir", "r²SCAN": 0.26, "PBEsol": 0.34, "RPBE": 0.26}, {"member": "Pt", "r²SCAN": 0.28, "PBEsol": 0.43, "RPBE": 0.2}, {"member": "Au", "r²SCAN": 1.32, "PBEsol": 1.38, "RPBE": 1.25}, {"member": "Bi", "r²SCAN": 3.0, "PBEsol": 2.85, "RPBE": 2.89}]}, {"quantity": "the guest's binding to the vacancy, positive where they attract, in eV", "methods_and_checks": ["Plane-wave PAW DFT, on paths that a learned potential proposed, in cells of 100 to 120 atoms that learned potentials quenched. The other methods are single points on them, and PBEsol's and RPBE's are scaled to their own volumes. This sort of host hasn't been checked. In metallic glasses, changes between guests in the main method's mean activation over the host's own atom missed those in measured activation energies of diffusion by 105% of their size. Sites differ, and one guest's barriers in one host scatter by a median 60% of their mean."], "members": [{"member": "Li", "r²SCAN": 0.23, "PBEsol": 0.23, "RPBE": 0.25}, {"member": "Be", "r²SCAN": 0.25, "PBEsol": 0.16, "RPBE": 0.22}, {"member": "B", "note": "The guest's places with and without the vacancy are 1.8 Å apart, so the difference between two sites would count as binding."}, {"member": "Na", "r²SCAN": 0.55, "PBEsol": 0.6}, {"member": "Mg", "note": "Its record lists a doubt.", "r²SCAN": 0.41, "PBEsol": 0.43, "RPBE": 0.43}, {"member": "Al", "r²SCAN": 0.35, "PBEsol": 0.3, "RPBE": 0.37}, {"member": "Si", "note": "Its record lists a doubt.", "r²SCAN": -0.07, "PBEsol": -0.04, "RPBE": -0.03}, {"member": "P", "note": "Its record lists a doubt.", "r²SCAN": 0.04, "PBEsol": 0.0, "RPBE": 0.06}, {"member": "K", "r²SCAN": 1.32, "PBEsol": 1.35, "RPBE": 1.34}, {"member": "Ti", "r²SCAN": 0.08, "PBEsol": 0.07, "RPBE": 0.09}, {"member": "V", "r²SCAN": -0.02, "PBEsol": -0.09, "RPBE": -0.05}, {"member": "Cr"}, {"member": "Mn"}, {"member": "Fe"}, {"member": "Co"}, {"member": "Ni"}, {"member": "Cu", "note": "The pair falls from its start with hardly any barrier, so that is no resting place."}, {"member": "Zn", "note": "The pair falls from its start with hardly any barrier, so that is no resting place."}, {"member": "Ga", "r²SCAN": 0.31, "PBEsol": 0.3, "RPBE": 0.33}, {"member": "Ge", "r²SCAN": 0.22, "PBEsol": 0.22, "RPBE": 0.27}, {"member": "Y", "r²SCAN": 1.03, "PBEsol": 1.05, "RPBE": 1.04}, {"member": "Zr", "note": "Its record lists a doubt.", "r²SCAN": 0.52, "PBEsol": 0.57, "RPBE": 0.54}, {"member": "Nb", "r²SCAN": 0.19, "PBEsol": 0.2, "RPBE": 0.19}, {"member": "Mo", "r²SCAN": 0.03, "PBEsol": 0.03, "RPBE": 0.03}, {"member": "Ru", "r²SCAN": -0.01, "PBEsol": -0.07, "RPBE": 0.02}, {"member": "Rh", "r²SCAN": 0.38, "PBEsol": 0.31, "RPBE": 0.39}, {"member": "Pd", "r²SCAN": 0.66, "PBEsol": 0.62, "RPBE": 0.64}, {"member": "Ag", "r²SCAN": 0.8, "PBEsol": 0.83, "RPBE": 0.83}, {"member": "In", "note": "The pair falls from its start with hardly any barrier, so that is no resting place."}, {"member": "Sn", "r²SCAN": 1.01, "PBEsol": 1.02, "RPBE": 1.0}, {"member": "Sb", "r²SCAN": 1.02, "PBEsol": 1.01, "RPBE": 1.02}, {"member": "La", "note": "The guest's places with and without the vacancy are 1.0 Å apart, so the difference between two sites might count as binding."}, {"member": "Hf", "note": "Its record lists a doubt.", "r²SCAN": 0.41, "PBEsol": 0.48, "RPBE": 0.47}, {"member": "Ta", "r²SCAN": 0.16, "PBEsol": 0.18, "RPBE": 0.16}, {"member": "Re", "r²SCAN": -0.14, "PBEsol": -0.17, "RPBE": -0.13}, {"member": "Ir", "r²SCAN": 0.44, "PBEsol": 0.36, "RPBE": 0.44}, {"member": "Pt", "r²SCAN": 0.65, "PBEsol": 0.68, "RPBE": 0.59}, {"member": "Au", "note": "The pair falls from its start with hardly any barrier, so that is no resting place."}, {"member": "Bi", "note": "Its record lists a doubt.", "r²SCAN": 1.44, "PBEsol": 1.4, "RPBE": 1.42}]}, {"quantity": "the hop's barrier, in eV", "methods_and_checks": ["Plane-wave PAW DFT, on paths that a learned potential proposed, in cells of 100 to 120 atoms that learned potentials quenched. The other methods are single points on them, and PBEsol's and RPBE's are scaled to their own volumes. This sort of host hasn't been checked. In metallic glasses, changes between guests in the main method's mean activation over the host's own atom missed those in measured activation energies of diffusion by 105% of their size. Sites differ, and one guest's barriers in one host scatter by a median 60% of their mean."], "members": [{"member": "Li", "r²SCAN": 0.34, "PBEsol": 0.29, "RPBE": 0.28}, {"member": "Be", "r²SCAN": 0.18, "PBEsol": 0.16, "RPBE": 0.15}, {"member": "B", "note": "Its record lists a doubt.", "r²SCAN": 0.56, "PBEsol": 0.53, "RPBE": 0.52}, {"member": "Na", "note": "From both sites the guest relaxed to within 1 Å of one place, so it makes no hop between them."}, {"member": "Mg", "note": "Its record lists a doubt.", "r²SCAN": 0.38, "PBEsol": 0.29, "RPBE": 0.27}, {"member": "Al", "r²SCAN": 0.07, "PBEsol": 0.04, "RPBE": 0.04}, {"member": "Si", "note": "Its record lists a doubt.", "r²SCAN": 0.31, "PBEsol": 0.21, "RPBE": 0.28}, {"member": "P", "note": "Its record lists a doubt.", "r²SCAN": 0.66, "PBEsol": 0.53, "RPBE": 0.52}, {"member": "K", "note": "From both sites the guest relaxed to within 1 Å of one place, so it makes no hop between them."}, {"member": "Ti", "r²SCAN": 0.82, "PBEsol": 0.74, "RPBE": 0.67}, {"member": "V", "r²SCAN": 0.74, "PBEsol": 0.7}, {"member": "Cr"}, {"member": "Mn"}, {"member": "Fe"}, {"member": "Co"}, {"member": "Ni"}, {"member": "Cu", "note": "The guest hardly rests at its start, as its path rises by under 0.05 eV, on the band or in the single points."}, {"member": "Zn", "note": "The guest hardly rests at its start, as its path rises by under 0.05 eV, on the band or in the single points."}, {"member": "Ga", "r²SCAN": 0.06, "PBEsol": 0.02, "RPBE": 0.04}, {"member": "Ge", "r²SCAN": 0.24, "PBEsol": 0.14, "RPBE": 0.18}, {"member": "Y", "note": "From both sites the guest relaxed to within 1 Å of one place, so it makes no hop between them."}, {"member": "Zr", "note": "Its record lists a doubt.", "r²SCAN": 0.94, "PBEsol": 0.9, "RPBE": 0.86}, {"member": "Nb", "r²SCAN": 0.85, "PBEsol": 0.82, "RPBE": 0.75}, {"member": "Mo", "r²SCAN": 0.71, "PBEsol": 0.7}, {"member": "Ru", "r²SCAN": 0.43, "PBEsol": 0.26, "RPBE": 0.28}, {"member": "Rh", "r²SCAN": 0.44, "PBEsol": 0.31, "RPBE": 0.31}, {"member": "Pd", "r²SCAN": 0.27, "PBEsol": 0.16, "RPBE": 0.12}, {"member": "Ag", "r²SCAN": 0.09, "PBEsol": -0.01, "RPBE": -0.01}, {"member": "In", "note": "The guest hardly rests at its start, as its path rises by under 0.05 eV, on the band or in the single points."}, {"member": "Sn", "r²SCAN": 0.08, "PBEsol": 0.01, "RPBE": 0.04}, {"member": "Sb", "r²SCAN": 0.26, "PBEsol": 0.08, "RPBE": 0.17}, {"member": "La", "note": "From both sites the guest relaxed to within 1 Å of one place, so it makes no hop between them."}, {"member": "Hf", "note": "Its record lists a doubt.", "r²SCAN": 0.97, "PBEsol": 0.91, "RPBE": 0.86}, {"member": "Ta", "r²SCAN": 0.9, "PBEsol": 0.85, "RPBE": 0.77}, {"member": "W", "r²SCAN": 0.77, "PBEsol": 0.74, "RPBE": 0.65}, {"member": "Re", "r²SCAN": 0.54, "PBEsol": 0.47, "RPBE": 0.43}, {"member": "Ir", "r²SCAN": 0.46, "PBEsol": 0.32, "RPBE": 0.33}, {"member": "Pt", "r²SCAN": 0.26, "PBEsol": 0.15, "RPBE": 0.1}, {"member": "Au", "note": "The guest hardly rests at its start, as its path rises by under 0.05 eV, on the band or in the single points."}, {"member": "Bi", "note": "Its record lists a doubt.", "r²SCAN": 0.19, "PBEsol": 0.01, "RPBE": 0.1}]}, {"quantity": "the energy of forming the vacancy beside the guest and making the hop, over that for the host's own atom, in eV", "methods_and_checks": ["Plane-wave PAW DFT, on paths that a learned potential proposed, in cells of 100 to 120 atoms that learned potentials quenched. The other methods are single points on them, and PBEsol's and RPBE's are scaled to their own volumes. This sort of host hasn't been checked. In metallic glasses, changes between guests in the main method's mean activation over the host's own atom missed those in measured activation energies of diffusion by 105% of their size. Sites differ, and one guest's barriers in one host scatter by a median 60% of their mean."], "members": [{"member": "Li", "r²SCAN": -0.65, "PBEsol": -0.68, "RPBE": -0.62}, {"member": "Be", "r²SCAN": -0.83, "PBEsol": -0.75, "RPBE": -0.72}, {"member": "B", "note": "The guest's places with and without the vacancy are 1.8 Å apart, so the difference between two sites would count as binding."}, {"member": "Na", "note": "From both sites the guest relaxed to within 1 Å of one place, so it makes no hop between them."}, {"member": "Mg", "note": "Its record lists a doubt.", "r²SCAN": -0.8, "PBEsol": -0.89, "RPBE": -0.8}, {"member": "Al", "r²SCAN": -1.05, "PBEsol": -1.0, "RPBE": -0.97}, {"member": "Si", "note": "Its record lists a doubt.", "r²SCAN": -0.39, "PBEsol": -0.49, "RPBE": -0.33}, {"member": "P", "note": "Its record lists a doubt.", "r²SCAN": -0.14, "PBEsol": -0.22, "RPBE": -0.19}, {"member": "K", "note": "From both sites the guest relaxed to within 1 Å of one place, so it makes no hop between them."}, {"member": "Ti", "r²SCAN": -0.03, "PBEsol": -0.08, "RPBE": -0.06}, {"member": "V", "r²SCAN": -0.01, "PBEsol": 0.06, "RPBE": 0.01}, {"member": "Cr"}, {"member": "Mn"}, {"member": "Fe"}, {"member": "Co"}, {"member": "Ni"}, {"member": "Cu", "note": "The guest hardly rests at its start, as its path rises by under 0.05 eV, on the band or in the single points."}, {"member": "Zn", "note": "The guest hardly rests at its start, as its path rises by under 0.05 eV, on the band or in the single points."}, {"member": "Ga", "r²SCAN": -1.02, "PBEsol": -1.02, "RPBE": -0.94}, {"member": "Ge", "r²SCAN": -0.75, "PBEsol": -0.82, "RPBE": -0.73}, {"member": "Y", "note": "From both sites the guest relaxed to within 1 Å of one place, so it makes no hop between them."}, {"member": "Zr", "note": "Its record lists a doubt.", "r²SCAN": -0.34, "PBEsol": -0.41, "RPBE": -0.33}, {"member": "Nb", "r²SCAN": -0.11, "PBEsol": -0.12, "RPBE": -0.08}, {"member": "Mo", "r²SCAN": -0.09, "PBEsol": -0.07, "RPBE": -0.07}, {"member": "Ru", "r²SCAN": -0.33, "PBEsol": -0.42, "RPBE": -0.38}, {"member": "Rh", "r²SCAN": -0.72, "PBEsol": -0.74, "RPBE": -0.72}, {"member": "Pd", "r²SCAN": -1.16, "PBEsol": -1.2, "RPBE": -1.16}, {"member": "Ag", "r²SCAN": -1.48, "PBEsol": -1.57, "RPBE": -1.48}, {"member": "In", "note": "The guest hardly rests at its start, as its path rises by under 0.05 eV, on the band or in the single points."}, {"member": "Sn", "r²SCAN": -1.7, "PBEsol": -1.75, "RPBE": -1.61}, {"member": "Sb", "r²SCAN": -1.53, "PBEsol": -1.67, "RPBE": -1.5}, {"member": "La", "note": "From both sites the guest relaxed to within 1 Å of one place, so it makes no hop between them."}, {"member": "Hf", "note": "Its record lists a doubt.", "r²SCAN": -0.21, "PBEsol": -0.31, "RPBE": -0.25}, {"member": "Ta", "r²SCAN": -0.03, "PBEsol": -0.07, "RPBE": -0.04}, {"member": "Re", "r²SCAN": -0.09, "PBEsol": -0.11, "RPBE": -0.09}, {"member": "Ir", "r²SCAN": -0.75, "PBEsol": -0.78, "RPBE": -0.76}, {"member": "Pt", "r²SCAN": -1.16, "PBEsol": -1.27, "RPBE": -1.13}, {"member": "Au", "note": "The guest hardly rests at its start, as its path rises by under 0.05 eV, on the band or in the single points."}, {"member": "Bi", "note": "Its record lists a doubt.", "r²SCAN": -2.02, "PBEsol": -2.12, "RPBE": -1.96}]}]}